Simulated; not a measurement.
{"formula": "Rb2NaLiSe2", "space_group": "Ibam", "property": "refractive index and optical absorption", "method": {"name": "r²SCAN+rVV10 by independent particles, moved to HSE06's gap, without excitons, local fields, phonons or spin–orbit coupling", "program": "dft", "known_error": "In our tests on 54 crystals with direct gaps over 1.2 eV, it missed the refractive index measured below the gap by 3% on average, while Abbe numbers were about a quarter too high, and absorption near the edge was often only half the measured."}, "notes": ["The onsets share the error of HSE06's gap. In our tests on 150 semiconductors to which it gave 1 to 4 eV, HSE06 missed the measured gap by 0.3 eV on average, and was up to about 1 eV too narrow in ionic ones.", "The remaining notes are on the crystal's structure and ground state.", "The gap in r²SCAN+rVV10 is typically 20 to 30% too narrow, by our tests."], "caution": "Some of these results are doubtful; see the notes after them.", "structure": {"cell": {"a": 6.714, "b": 15.108, "c": 6.67}, "sites": [["Rb", "8j", 0.2515, 0.328, 0], ["Na", "4a", 0, 0, 0.25], ["Li", "4b", 0.5, 0, 0.25], ["Se", "8j", 0.23, 0.5973, 0]], "relaxed_in": "r²SCAN+rVV10", "starting_structure": "a calculated one from the Alexandria database"}, "values": {"refractive_index_at_long_wavelengths": 1.96, "electronic_permittivity": 3.82, "refractive_index_at_589_nm": 2.04, "refractive_index_at_589_nm_by_polarisation": {"along a": 2.04, "along b": 2.05, "along c": 2.04}, "birefringence_at_long_wavelengths": 0.016, "birefringence_at_589_nm": 0.019, "abbe_number": 14, "onset_of_direct_absorption_at_1_per_μm_eV": 3.25, "onset_above_band_gap_eV": 0.1, "onset_of_direct_absorption_at_10_per_μm_eV": 4.17, "direct_absorption_at_589_nm_per_μm": 0, "efficiency_of_an_ideal_solar_cell_0.5_μm_thick_by_direct_absorption_percent": 2.4}, "ground_state": {"method": "r²SCAN+rVV10", "program": "dft", "energy_above_hull_meV_per_atom": 10, "magnetic_order": "none"}, "notes_on_the_results": {"notes": ["Every transition is moved up by 0.40 eV, which makes the least direct gap 3.22 eV, as in HSE06. The band gap in HSE06 is 3.16 eV, and without phonons nothing is absorbed between the two.", "The transition across r²SCAN+rVV10's least direct gap, at Γ, is allowed: its Kane energy 2|p|²/m is 4.68 eV, as a mean over polarisations (7.2 along a, 0.00 along b and 6.9 along c). That is summed over the 2 transitions within about 0.03 eV of the lowest.", "Some polarisation reaches 1 per μm at 3.24 eV, and at 3.43 eV all of them do, a spread of 0.19 eV. By axis, it is first reached at 3.24 eV along a, 3.43 eV along b and 3.24 eV along c.", "Up to 10 eV, the mean ε₂, smoothed by 0.1 eV, has peaks of 6.2 at 5.3 eV and 6.6 at 6.2 eV.", "Sunlight (AM1.5G) offers 1.2 mA/cm² above the band gap of 3.16 eV, of which a film 500 nm thick on a mirror, with no reflection at its front, absorbs 0.9 by direct transitions. With only the radiative loss of a perfect absorber with that gap, a film's efficiency would be 2.4%.", "Spin–orbit coupling, which is left out, narrows the least direct gap by 0.12 eV, and may move the onsets by as much."]}, "run_times": {"this_property": ["HSE06 single point with band energies (12 atoms, 32 k-points, bands at 3 k-points): 12 s on 16 vCPUs (AMD EPYC).", "r²SCAN+rVV10 single point with independent-particle optics (12 atoms, 72 k-points, 36-point k-mesh for the optics, 123 bands, k·p interpolation between the k-points): 32 s on 4 vCPUs (AMD EPYC).", "r²SCAN+rVV10 single point with independent-particle optics (12 atoms, 72 k-points, 1 k-point for the optics, 26 empty bands): 23 s on 4 vCPUs (AMD EPYC).", "Together these used 6.9 vCPU-minutes."]}}